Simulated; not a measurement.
{"formula": "BiTeCl", "space_group": "P6_3mc", "property": "relaxed structure and ground state", "method": {"name": "r²SCAN-L", "program": "VASP 6.6.1", "in_general": "The crystal is relaxed with density functional theory in VASP, a plane-wave PAW code, using r²SCAN-L, a meta-GGA functional that takes the density's Laplacian in place of the orbitals' kinetic energy, with spin. DFT starts from a learned potential's guess (PET-MAD or PET-OMat) where that lies near the starting structure, and from the starting structure too where the guess goes far. A few collinear magnetic orders are tried wherever a moment survives, and the relaxation keeps the starting symmetry unless such an order lowers it. All this is at 0 K, for perfectly ordered crystals, without zero-point energy, spin–orbit coupling, a Hubbard U or long-range dispersion forces. VASP gives the energies, forces and stresses, and our own optimiser moves the atoms and the cell, with the stress corrected for the finite cutoff. With moments it converges badly in VASP at these settings. In our tests on 16 small magnets a tenth of its runs failed, and only four crystals had a result after four or more hours on 16 CPUs. Four elements that it doesn't take here converged in it to energies that seem too low by over 0.1 eV per atom, and a compound could do the same.", "caveats": ["Spin–orbit coupling, which is left out, may narrow or close this gap. In our tests on 266 insulators with bismuth, pooled over methods from PBE and r²SCAN to hybrids and G₀W₀, it took 0.45 eV off the gap in the median, and up to 1.7.", "In our tests this functional took one or more elements, which it isn't run on, to energies that seem too low by over 0.1 eV per atom. A compound could do the same."]}, "structure": {"cell": {"a": 4.29, "c": 13.028}, "sites": [["Bi", "2b", "1/3", "2/3", 0], ["Te", "2b", "1/3", "2/3", 0.3663], ["Cl", "2a", 0, 0, 0.127]], "relaxed_in": "r²SCAN-L", "starting_structure": "a calculated one from the Materials Project", "before_relaxation": {"space_group": "P6_3mc", "cell": {"a": 4.284, "c": 13.09}, "sites": [["Bi", "2b", "1/3", "2/3", 0], ["Te", "2b", "1/3", "2/3", 0.3668], ["Cl", "2a", 0, 0, 0.126]]}}, "values": {"volume_Å3_per_atom": 34.61, "density_g_per_cm3": 5.95, "formation_energy_eV_per_atom": -0.697, "band_gap_eV": 1.56, "least_direct_gap_eV": 1.6, "magnetic_order": "none"}, "notes_on_the_results": {"notes": ["Relaxed BiTeCl: space group P6_3mc, 6 atoms in the primitive cell, 34.61 Å³ per atom, 5.95 g/cm³", "Neighbours: Bi has 3 Cl at 2.98 Å and 3 Te at 3.03 Å. Te has 3 Bi at 3.03 Å. Cl has 3 Bi at 2.98 Å.", "The strongest bonds, judged by their lengths, form layers, and the shortest contact between those is Te–Cl at 3.98 Å.", "Formation energy: −0.697 eV per atom, from rhombohedral Bi (space group R-3m), trigonal Te (space group P3_121) and Cl₂ molecules.", "Magnetism: no moments survive from a start with parallel spins.", "Band gap (r²SCAN-L): 1.56 eV, indirect, from a point near k = (0.07, 0, 0) to Γ. At their nearest, the two edges' k-points lie 0.11 Å⁻¹ apart. The least direct gap is 1.60 eV, at Γ. Spin–orbit coupling, which is left out, may narrow or close this gap. In our tests on 266 insulators with bismuth, pooled over methods from PBE and r²SCAN to hybrids and G₀W₀, it took 0.45 eV off the gap in the median, and up to 1.7. Here k is in the reciprocal axes of the conventional cell."]}, "run_times": {"this_calculation": ["VASP, r²SCAN-L single point (6 atoms, 50 k-points, spin-polarised, light settings): 3.5 min on 4 vCPUs (AMD EPYC).", "The learned potential PET-OMat, finite-difference Hessian to precondition DFT's relaxation, 2 runs (6 atoms): 7 to 9 s each on 4 vCPUs.", "VASP, r²SCAN-L relaxation (6 atoms, 50 k-points, 4 steps): 11 min on 4 vCPUs (AMD EPYC).", "VASP, r²SCAN-L relaxation (6 atoms, 147 k-points, 3 steps): 15 min on 16 vCPUs (AMD EPYC).", "VASP, r²SCAN-L single point with band energies (6 atoms, 54 k-points, bands at 75 k-points): 5.2 min on 4 vCPUs (AMD EPYC).", "Together these used 5.3 vCPU-hours."]}}